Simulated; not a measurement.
{"formula": "La3Sb2Te", "space_group": "Immm", "property": "relaxed structure and formation energy", "method": {"name": "r²SCAN+rVV10", "program": "dft", "known_error": "On compounds with a large volume per atom in our tests, it missed measured formation enthalpies by 0.06 eV per atom and volumes by 1.7% on average. Its competing phases and elements may have used any of our builds. Put on one zero, their energies agreed within 0.13 meV per atom in nine of ten, but about one magnetic run in fifty ended in another state."}, "notes": ["A learned potential took the relaxation's first steps, and DFT finished it. No distortion of lower symmetry was looked for, except any that an order of spins or orbitals brings, so the crystal may be unstable against one.", "The values with spin–orbit coupling rest on a further run, with no atom moved. All the others leave it out.", "The hull is built from a list of measured and predicted phases of these elements, in the same method. Most of those were relaxed by a learned potential and then loosely by DFT, which in a few left the potential's cell as it was.", "The states at the Fermi level are averaged over about 0.1 eV.", "A label such as La1 counts that element's sites, in the structure's order.", "The formation energy is relative to double hcp La, rhombohedral Sb and trigonal Te.", "Our list of phases has no other structure of this formula, so none was compared."], "values": {"formation_energy_eV_per_atom": -1.672, "energy_above_hull_meV_per_atom": 0, "cohesive_energy_eV_per_atom": 5.14, "band_gap_eV": 0.0, "states_at_fermi_level_per_eV_per_atom": 0.35, "unenhanced_sommerfeld_coefficient_mJ_per_K2_per_mol_of_atoms": 0.81, "density_g_per_cm3": 6.33, "volume_Å3_per_atom": 34.43, "magnetic_order": "none", "formation_energy_with_spin_orbit_eV_per_atom": -1.673, "band_gap_with_spin_orbit_eV": 0.0, "states_at_fermi_level_with_spin_orbit_per_eV_per_atom": 0.35, "dimensions_of_bonding": 3, "is_polar": false, "nearest_neighbours_Å": {"La–Sb": 3.22, "La–Te": 3.25}, "neighbours": {"La1": "4 Sb at 3.24 Å and 2 Te at 3.25 Å", "La2": "4 Sb (2 at 3.22 and 2 at 3.25 Å) and 2 Te at 3.30 Å", "Sb": "6 La (2 at 3.22, 2 at 3.24 and 2 at 3.25 Å) [octahedron]", "Te": "6 La (2 at 3.25 and 4 at 3.30 Å) [TeLa₆ octahedron]"}, "lowest_mixture_of_other_formulas": [{"formula": "La4Sb3Te", "space_group": "I4/mmm", "share_of_atoms": 0.667, "formation_energy_eV_per_atom": -1.64, "structure_is_from": "Alexandria"}, {"formula": "La2SbTe", "space_group": "R-3m", "share_of_atoms": 0.333, "formation_energy_eV_per_atom": -1.725, "structure_is_by_analogy": true}], "energy_above_that_mixture_meV_per_atom": -4}, "structure": {"cell": {"a": 4.603, "b": 6.502, "c": 13.808}, "sites": [["La", "2a", 0, 0, 0], ["La", "4i", 0, 0, 0.3288], ["Sb", "4j", 0.5, 0, 0.1654], ["Te", "2d", 0.5, 0, 0.5]], "relaxed_in": "r²SCAN+rVV10", "before_relaxation": {"source": "a calculated one from the Alexandria database", "space_group": "Immm", "cell": {"a": 4.617, "b": 6.524, "c": 13.822}, "sites": [["La", "2a", 0, 0, 0], ["La", "4i", 0, 0, 0.3292], ["Sb", "4j", 0.5, 0, 0.1655], ["Te", "2d", 0.5, 0, 0.5]]}}, "notes_on_the_results": {"notes": ["The relaxed crystal is itself among the listed phases, one from Alexandria.", "No lower state came from starting with parallel spins."]}, "run_times": {"relaxation_and_ground_state": ["The learned potential PET-MAD, first guess at the structure, which DFT may not use (6 atoms): 12 s on 4 vCPUs (AMD EPYC).", "r²SCAN+rVV10 single point, 5 runs (6 atoms): from 10 s (160 k-points, light settings) to 23 s (480 k-points) on 4 vCPUs, summing to 72 s.", "r²SCAN+rVV10 relaxation (6 atoms, 200 k-points, 4 steps): 13 s on 16 vCPUs (AMD EPYC).", "r²SCAN+rVV10 single point with band energies (6 atoms, 240 k-points, bands at 175 k-points): 16 s on 16 vCPUs (AMD EPYC).", "r²SCAN+rVV10 single point with density of states (6 atoms, 135 k-points, 1,080-point k-mesh for the density of states): 8 s on 16 vCPUs (AMD EPYC).", "r²SCAN+rVV10+SOC single point with density of states (6 atoms, 135 k-points, 1,080-point k-mesh for the density of states): 33 s on 16 vCPUs (AMD EPYC).", "Together these used 24 vCPU-minutes."]}}